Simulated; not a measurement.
{"formula": "Mn2SiO4", "space_group": "Pnma", "property": "the elastic constants, and the bulk, shear and Young's moduli, in HSE06+D3", "method": {"name": "small strains in HSE06, starting from the crystal as relaxed in HSE06+D3", "program": "dft", "run_in": "HSE06+D3", "in_general": "The crystal is relaxed in HSE06, with D3 dispersion if its ground state is in HSE06+D3 or has layers, chains or molecules, and strained slightly along each independent direction, in its magnetic order. Each cell's atoms are relaxed on a coarse k-mesh, and r²SCAN's change of stress on a fine one corrects for that, except in magnetic, correlated or nearly gapless insulators. The moduli are Hill's means at 0 K. The DFT code relaxes the crystal and each strained cell's atoms, and gives the stresses. Our own scripts combine them and fit the constants."}, "caution": "Some of these results are doubtful; see the notes after them.", "structure": {"cell": {"a": 10.464, "b": 6.237, "c": 4.875}, "sites": [["Mn", "4a", 0, 0, 0], ["Mn", "4c", 0.2186, 0.25, 0.4858], ["Si", "4c", 0.4021, 0.25, 0.9273], ["O", "4c", 0.0468, 0.25, 0.7101], ["O", "4c", 0.4055, 0.25, 0.2584], ["O", "8d", 0.1655, 0.541, 0.2869]], "relaxed_in": "HSE06+D3", "starting_structure": "a measured one from the Crystallography Open Database"}, "values": {"bulk_modulus_in_HSE06+D3_in_GPa": null, "shear_modulus_in_HSE06+D3_in_GPa": null, "Young's_modulus_in_HSE06+D3_in_GPa": null}, "notes_on_the_results": {"notes": ["There are no reliable elastic constants in HSE06+D3. A strained cell lies 20.9 meV per atom higher than it would if its stress were linear in the strain, so the stresses give no reliable elastic constants. That can happen where a strain lets an open shell's orbitals or spins settle into another state, or where the crystal is near an instability.", "A linear fit to the stresses all the same gives, in GPa, C₁₁ = 227, C₁₂ = 167, C₁₃ = 156, C₂₂ = 288, C₂₃ = 162, C₃₃ = 321, C₄₄ = 55.2, C₅₅ = 50.8, C₆₆ = 39.0 (atoms relaxed under strains of about 1%, x along a and y in the plane of a and b). Hill's mean of those gives a bulk modulus of 198 GPa and a shear modulus of 51.0 GPa. These numbers may be far off, and don't count as results."], "on_the_method": {"caveats": ["D3's coefficients change steeply with this crystal's size, which may have given it a false cell, energy, modulus or magnetic order."]}}, "run_times": {"this_calculation": ["HSE06+D3 relaxation in a fixed cell for the elastic constants, 5 runs (28 atoms, 16 k-points, spin-polarised): from 15 min (8 steps) to 52 min (20 steps) on 16 vCPUs (AMD EPYC), summing to 2.2 h.", "HSE06+D3 relaxation in a fixed cell for the elastic constants, unconverged, 2 runs (28 atoms, 16 k-points, spin-polarised): 46 min (25 steps) and 55 min (26 steps) on 16 vCPUs (AMD EPYC).", "HSE06+D3 single point for the elastic constants, 2 runs (28 atoms, 16 k-points, spin-polarised): 3.1 to 3.5 min each on 16 vCPUs (AMD EPYC).", "Together these used 64 vCPU-hours."]}}